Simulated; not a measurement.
{"formula": "AgZn2AlS4", "space_group": "I-42m", "property": "second-order optical susceptibility", "method": {"name": "r²SCAN perturbation theory to third order, for the electrons at low frequency with the ions held", "program": "The DFT code, with our own scripts for the figures over directions", "known_error": "In our tests on 17 crystals with gaps over 1.5 eV in r²SCAN, a main entry was typically 15% from the one measured with infrared light and at worst 3 times it, in NaNO₂, and small entries were far rougher."}, "notes": ["The response has local fields but no excitons, and keeps r²SCAN's own gap, which is about 2.4 eV on its k-mesh, though a mesh can miss the band edges.", "d is half of χ⁽²⁾, in Voigt's notation with x, y and z along a, b and c. Symmetry, and Kleinman's at low frequency, gives the entries that aren't listed, and all change sign in the inverted crystal.", "A powder's d is Kurtz and Perry's root mean square over orientations, which ignores phase matching. The largest d is a size, without its sign.", "A direction in square brackets is a lattice vector's.", "The remaining notes are on the crystal's structure and ground state.", "r²SCAN puts Cu's and Ag's filled d levels too high, so such a compound's gap is typically 0.6 to 1.1 eV too narrow, and can close."], "structure": {"cell": {"a": 5.538, "c": 10.63}, "sites": [["Ag", "2a", 0, 0, 0], ["Zn", "4d", 0, 0.5, 0.25], ["Al", "2b", 0, 0, 0.5], ["S", "8i", 0.2292, 0.2292, 0.3711]], "relaxed_in": "r²SCAN", "starting_structure": "a calculated one from the Alexandria database"}, "values": {"powder_d_pm_per_V": 6.1, "largest_d_with_pump_and_harmonic_polarised_alike_pm_per_V": 8.33, "light_polarised_for_that_d": "along [221]", "d_pm_per_V": {"d14": -7.22}, "refractive_indices_for_light_polarised": {"across c": 2.335, "along c": 2.304}, "miller_ratio_pm_per_V": 0.071}, "ground_state": {"method": "r²SCAN", "program": "dft", "energy_above_hull_meV_per_atom": 13, "magnetic_order": "none"}, "notes_on_the_results": {"notes": ["Miller's ratio is the powder's d over the cube of the mean linear susceptibility. The run bounds its own numerical error at 0.01 pm/V in an entry of d."]}, "run_times": {"this_property": ["r²SCAN DFPT Raman tensors and χ⁽²⁾ with their ground state (8 atoms, 4×4×4 k-mesh, 6×6×6 k-mesh for the density and further k-points of its own for the field's response): 82 s on 16 vCPUs (AMD EPYC)."]}}